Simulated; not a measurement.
{"formula": "BaCuB2O5", "space_group": "C2", "property": "the electronic and static permittivities, Born charges and optical vibrations at Γ", "method": {"name": "the dielectric response, starting from the crystal as relaxed in r²SCANh", "program": "our DFT code", "run_in": "r²SCAN, with HSE06's ε∞", "as_run": ["A magnet's response isn't set up here in r²SCANh, so the crystal was relaxed again in r²SCAN. Its cell is then 0.5% larger, and its gap on the k-mesh is 1.60 eV."], "in_general": "Perturbation theory gives the electronic permittivity and, except in most magnets, the Born charges. Where it can't take the ground state's functional, another stands in. Harmonic vibrations give the ions' part. Against measurements, r²SCAN's electronic permittivity was typically 5% off (HSE06's 2%), at worst 31% high or 66% low, and the top frequency 3%. Across 120 crystals, r²SCAN's static permittivity was typically 4% off below 20, and 21% above. Our DFT code gives the electrons' response and force constants. A repeat uses VASP. Our own scripts take slopes where runs give only forces or Berry phases, impose symmetry and sum rules, find the modes, and apply Gonze and Lee's formulas.", "caveats": ["Our DFT code calculated the vibrations at Γ and the Born charges in r²SCAN, from the forces and the Berry phases with atoms moved, for the relaxed crystal, in its magnetic order. Perturbation theory here doesn't take that functional with spin, so the electronic permittivity is HSE06's, on the same structure. In our tests HSE06's electronic permittivity was 5% below the measured one in MnO, and 7 to 25% below PBEsol+U's in four oxides."]}, "notes": ["A magnet's response isn't set up here in r²SCANh, so the crystal was relaxed again in r²SCAN. Its cell is then 0.5% larger, and its gap on the k-mesh is 1.60 eV.", "Our DFT code calculated the vibrations at Γ and the Born charges in r²SCAN, from the forces and the Berry phases with atoms moved, for the relaxed crystal, in its magnetic order. Perturbation theory here doesn't take that functional with spin, so the electronic permittivity is HSE06's, on the same structure. In our tests HSE06's electronic permittivity was 5% below the measured one in MnO, and 7 to 25% below PBEsol+U's in four oxides."], "values": {"electronic_permittivity": "2.93 (in HSE06, on the structure from r²SCAN)", "static_permittivity": 7.5, "refractive_index": "1.712 (in HSE06, on the structure from r²SCAN)", "birefringence": "0.18 (in HSE06, on the structure from r²SCAN)", "lowest_optical_vibration_at_Γ_in_cm⁻¹": "97 (in r²SCAN)", "highest_vibration_at_Γ_without_the_longitudinal_shift_in_cm⁻¹": "1354 (in r²SCAN)", "highest_vibration_at_Γ_with_the_longitudinal_shift_in_cm⁻¹": 1481}, "structure": {"cell": {"a": 6.465, "b": 9.142, "c": 4.008, "beta": 96.12}, "sites": [["Ba", "2a", 0, 0, 0], ["Cu", "2b", 0, 0.5896, 0.5], ["B", "4c", 0.1794, 0.3043, 0.4047], ["O", "2b", 0, 0.2344, 0.5], ["O", "4c", 0.1868, 0.7241, 0.7553], ["O", "4c", 0.2151, 0.4482, 0.4703]], "relaxed_in": "r²SCANh", "starting_structure": "a measured one from the Crystallography Open Database"}, "notes_on_the_results": {"notes": ["Electronic permittivity ε∞, with the ions held: 3.18 along b, and from 2.57 to 3.03 in the plane of a and c, with a mean of 2.93. Well below the gap and above the vibrations, the mean gives a refractive index of 1.712, and the birefringence is 0.180.", "Born charges in e, as means over directions: Ba +2.68 (principal values +2.47, +2.63 and +2.92), Cu +1.83 (principal values +0.86, +2.30 and +2.34), B +2.13 (principal values +0.47, +2.64 and +3.28), O1 −1.70 (principal values −2.77, −1.59 and −0.74), O2 −1.81 (principal values −2.84, −1.41 and −1.19), O3 −1.72 (principal values −2.52, −1.55 and −1.10).", "Static permittivity, with the ions free and the cell held: 8.92 along b, and from 6.22 to 7.42 in the plane of a and c, with a mean of 7.52. Of the 4.59 that the ions add to the mean, 1.10 comes from the vibration at 97 cm⁻¹ (kinetic energy 53% Ba, 24% Cu and 19% O), 0.56 from that at 131 cm⁻¹ (37% Ba, 29% O and 27% Cu) and 0.44 from that at 103 cm⁻¹ (48% Cu and 44% Ba). The polar vibrations' mean frequency, weighted by what each adds and taken over inverse squares, is 139 cm⁻¹.", "Optical vibrations at Γ, without the longitudinal shift, run from 97 to 1354 cm⁻¹, and number 24. The lowest one's kinetic energy is 53% Ba, 24% Cu and 19% O, and the highest one's 75% B and 25% O. With the field that a long polar wave brings, the highest frequency in any direction is 1481 cm⁻¹.", "For comparison, the crystal was relaxed again and calculated wholly in PBEsol, with a U of 7 eV on Cu. Its volume there is 1.2% smaller. That gives a mean electronic permittivity of 3.47 and a static one of 8.57, with the lowest vibration at 90 cm⁻¹."]}, "run_times": {"this_calculation": ["Our DFT code, r²SCAN single point (9 atoms, 80 k-points, spin-polarised): 17 s on 4 vCPUs (AMD EPYC).", "Our DFT code, r²SCAN single point (9 atoms, 324 k-points, spin-polarised): 18 s on 16 vCPUs (AMD EPYC).", "Our DFT code, r²SCAN relaxation (9 atoms, 80 k-points, spin-polarised, 7 steps): 19 s on 16 vCPUs (AMD EPYC).", "Our DFT code, r²SCAN single point with band energies, 3 runs (9 atoms, 324 k-points, spin-polarised): from 17 s (bands at 174 k-points) to 25 s (bands at 10 k-points) on 16 vCPUs, summing to 66 s.", "Our DFT code, r²SCAN finite-difference Γ-point phonons with their ground state (9 atoms, 120 k-points, spin-polarised): 9.0 min on 16 vCPUs (Intel Xeon).", "Our DFT code, r²SCAN single point with Berry-phase polarisation (9 atoms, 175 k-points, spin-polarised): 33 s on 4 vCPUs (AMD EPYC).", "Our DFT code, r²SCAN single point with Berry-phase polarisation, 27 runs (9 atoms, 175 k-points, spin-polarised): 14 to 63 s each on 16 vCPUs, summing to 13 min.", "Our DFT code, HSE06 single point (9 atoms, 45 k-points, spin-polarised): 3.0 min on 16 vCPUs (Intel Xeon).", "Our DFT code, HSE06 DFPT permittivity and Born charges with their ground state (9 atoms, 45 k-points, 128-point k-mesh for the field's response in a reduced basis, 224-point k-mesh for the sum of the electric susceptibility, 3×3×3 k-mesh for the exact exchange in that response, spin-polarised): 1.7 h on 32 vCPUs (AMD EPYC).", "Our DFT code, PBEsol+U single point, 5 runs (9 atoms, spin-polarised): from 3 s (40 k-points, light settings) to 30 s (324 k-points) on 4 vCPUs (AMD EPYC), summing to 54 s.", "Our DFT code, PBEsol+U search for the lowest filling of the orbitals, 2 runs (9 atoms, 24 k-points, spin-polarised, light settings): 3 to 4 s each on 4 vCPUs (AMD EPYC).", "Our DFT code, PBEsol+U relaxation (9 atoms, 80 k-points, spin-polarised, 9 steps): 64 s on 4 vCPUs (AMD EPYC).", "Our DFT code, PBEsol+U single point with band energies (9 atoms, 324 k-points, bands at 174 k-points, spin-polarised): 40 s on 16 vCPUs (AMD EPYC).", "Our DFT code, PBEsol+U single point with band energies, 2 runs (9 atoms, 324 k-points, spin-polarised): 29 s (bands at 15 k-points) and 33 s (bands at 41 k-points) on 4 vCPUs (AMD EPYC).", "Our DFT code, PBEsol+U DFPT Γ-point phonons, permittivity and Born charges with their ground state (9 atoms, 120 k-points, 480-point k-mesh for the field's response in a reduced basis, 800-point k-mesh for the sum of the electric susceptibility, spin-polarised): 11 min on 16 vCPUs (Intel Xeon).", "Together these used 66 vCPU-hours."]}}